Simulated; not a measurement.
{"formula": "Mn2Ga5", "space_group": "P4/mbm", "property": "surface energy and work function", "of": {"face": "(1 0 0)", "terminations": ["Ga, with Ga at 0.56 Å and Ga at 1.12 Å beneath it as cut", "Mn, with Ga at 0.24 Å beneath it as cut"]}, "method": {"name": "r²SCAN on a slab", "program": "dft", "known_error": "In our r²SCAN tests on four faces of Fe and Ni, work functions were 0.25 to 1.0 eV too low, and Fe's mean surface energy matched measurement; other magnets' are untested."}, "notes": ["The slab was started in the crystal's magnetic order, and no other was tried at the face.", "The surface stress is rough: in our test on one face of a metal, it went from 0.8 to 1.9 N/m with the mesh and the thickness.", "The moments are sizes, for each element's outermost atoms, however deep those lie. Each is within a sphere whose radius is about 0.4 of its atom's shortest bond, so a change in that bond at the face changes the value by that alone.", "The cut breaks 25.3 Mn–Ga (2.60 to 2.72 Å) and 16.9 Ga–Ga (2.64 to 2.85 Å) bonds per nm², for the two new faces together.", "The slab's two sides differ, so its energy and stress are their means, and any pair of numbers is in the order of the terminations.", "The slab is bare and stoichiometric. A learned potential (PET-OMat) chose its cut and starting positions, from which r²SCAN relaxed it, with its middle held. A reconstruction may have been missed, and no other thickness was tried.", "The remaining notes are on the crystal's structure and ground state.", "r²SCAN can give a metal moments that are too large, or that the real one lacks, and can choose the wrong order."], "caution": "The crystal's structure or ground state is in some doubt; see the notes after the results.", "structure": {"cell": {"a": 8.782, "c": 2.696}, "sites": [["Mn", "4g", 0.1793, 0.6793, 0], ["Ga", "2c", 0, 0.5, 0.5], ["Ga", "8j", 0.0639, 0.2064, 0.5]], "relaxed_in": "r²SCAN", "starting_structure": "a measured one from the Crystallography Open Database", "slab": {"atoms": 28, "thickness_A": 17.6, "surface_cell": {"a": 2.7, "b": 8.78, "gamma": 90.0}}}, "values": {"mean_surface_energy_J_per_m2": 1.03, "work_function_eV": [4.5, 4.2], "mean_tensile_surface_stress_averaged_over_directions_N_per_m": 1.4, "outer_atoms_move_out_from_slab_middle_A": [{"Ga": 0.08}, {"Mn": -0.09}], "moment_within_spheres_of_topmost_atoms_μB": [{"Mn": 3.39}, {"Mn": 3.78}], "their_moment_within_spheres_in_the_crystal_μB": [{"Mn": 2.87}, {"Mn": 2.87}]}, "ground_state": {"method": "r²SCAN", "program": "dft", "energy_above_hull_meV_per_atom": 18, "magnetic_order": "ferromagnetic", "kind_of_order_is_decided_in_this_method": false}, "notes_on_the_results": {"notes": ["Another cut of this face gives 1.03 J/m².", "The remaining notes are on the crystal's structure and ground state.", "The magnetic order is undecided, since the lowest states are too close to rank with confidence."]}, "run_times": {"this_property": ["The learned potential PET-OMat, first guess at the structure, which DFT may not use (14 atoms): 8 s on 4 vCPUs (AMD EPYC).", "The learned potential PET-OMat, screening and relaxations of candidate slabs, 4 runs (at most 96 atoms): from 50 s (1 face) to 2.9 min (10 faces) on 16 vCPUs, summing to 5.8 min.", "r²SCAN relaxation in a fixed cell, 4 runs (spin-polarised, cell with vacuum): from 52 s (28 atoms, 42 k-points, 5 steps) to 5.6 min (56 atoms, 28 k-points, 7 steps) on 16 vCPUs (AMD EPYC), summing to 13 min.", "r²SCAN single point, 8 runs (spin-polarised): from 44 s (14 atoms, 1,176 k-points) to 4.5 min (56 atoms, 84 k-points, cell with vacuum) on 16 vCPUs (AMD EPYC), summing to 17 min.", "Together these used 9.5 vCPU-hours.", "These runs were for 4 cuts of its faces together."]}}